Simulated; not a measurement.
{"formula": "Y2RuIrGa", "space_group": "Imm2", "property": "surface energy and work function", "of": {"face": "(1 1 0)", "termination": "half a plane of Ga, with Y at 0.74 Å beneath it as cut"}, "method": {"name": "r²SCAN on a slab", "program": "dft", "known_error": "In our r²SCAN tests, work functions were 0.2 eV too low on average and up to 0.7 (37 faces of 16 crystals), and five elements' mean surface energies within 21% of measurement; compounds' are untested."}, "notes": ["The surface stress is rough: in our test on one face of a metal, it went from 0.8 to 1.9 N/m with the mesh and the thickness.", "The cut leaves half of one plane on each side, and a face that ends in a whole plane can have very different values.", "The cut breaks 14.6 Y–Ga (3.22 to 3.42 Å), 11.0 Y–Y (3.44 to 3.64 Å), 7.3 Y–Ir (2.98 Å), 7.3 Y–Ru (2.99 Å), 3.7 Ir–Ga (2.59 Å) and 3.7 Ru–Ga (2.54 Å) bonds per nm², for the two new faces together.", "The slab is bare and stoichiometric. A learned potential (PET-OMat) chose its cut and starting positions, from which r²SCAN relaxed it. A reconstruction may have been missed, and no other thickness was tried.", "The values leave out spin–orbit coupling."], "structure": {"cell": {"a": 4.057, "b": 8.454, "c": 5.833}, "sites": [["Y", "4d", 0, 0.2964, 0], ["Ru", "2a", 0, 0, 0.2679], ["Ir", "2a", 0, 0, 0.7301], ["Ga", "2b", 0, 0.5, 0.5065]], "relaxed_in": "r²SCAN", "starting_structure": "a calculated one from the Open Quantum Materials Database", "slab": {"atoms": 40, "thickness_A": 14.6, "surface_cell": {"a": 5.83, "b": 9.38, "gamma": 90.0}}}, "values": {"surface_energy_J_per_m2": 1.48, "work_function_eV": 3.17, "tensile_surface_stress_averaged_over_directions_N_per_m": 2.6, "outer_atoms_move_out_from_slab_middle_A": {"Ga": -0.19}}, "ground_state": {"method": "r²SCAN", "program": "dft", "energy_above_hull_meV_per_atom": 0, "magnetic_order": "none"}, "notes_on_the_results": {"notes": ["Another cut of this face gives 1.5 J/m², as the mean of its two sides."]}, "run_times": {"this_property": ["The learned potential PET-OMat, first guess at the structure, which DFT may not use (5 atoms): 9 s on 4 vCPUs (AMD EPYC).", "The learned potential PET-OMat, screening and relaxations of candidate slabs, 3 runs (at most 112 atoms): from 27 s (1 face) to 2.2 min (12 faces) on 16 vCPUs, summing to 3.2 min.", "r²SCAN relaxation in a fixed cell, 5 runs (cell with vacuum, 6 steps): from 30 s (20 atoms, 63 k-points) to 1.7 min (40 atoms, 28 k-points) on 16 vCPUs (AMD EPYC), summing to 5.0 min.", "r²SCAN single point, 8 runs: from 13 s (5 atoms, 14×14×14 k-mesh) to 72 s (30 atoms, 84 k-points, cell with vacuum) on 16 vCPUs, summing to 5.7 min.", "r²SCAN single point, 2 runs (5 atoms): 52 s (1,800 k-points) and 95 s (2,240 k-points) on 4 vCPUs (AMD EPYC).", "Together these used 3.9 vCPU-hours.", "These runs were for 5 cuts of its faces together."]}}